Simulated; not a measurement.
{"formula": "Ba5Si", "space_group": "C2/m", "property": "altermagnetism and spin splitting", "method": {"name": "r²SCAN", "program": "dft", "known_error": "Its classing of a given order agreed with a second analysis for all 137 antiferromagnets in our tests, so it is as sure as the calculated order and structure."}, "caution": "The crystal's structure or ground state is in some doubt; see the notes after the results.", "structure": {"cell": {"a": 15.51, "b": 4.335, "c": 11.121, "beta": 118.27}, "sites": [["Ba", "2a", 0, 0, 0], ["Ba", "4i", 0.3444, 0, 0.2521], ["Ba", "4i", 0.387, 0, 0.6104], ["Si", "2c", 0, 0, 0.5]], "relaxed_in": "r²SCAN", "starting_structure": "a calculated one from the Alexandria database"}, "values": {"is_altermagnet": false, "largest_spin_moment_within_a_sphere_μB": 0.13}, "ground_state": {"method": "r²SCAN", "program": "dft", "energy_above_hull_meV_per_atom": 70, "magnetic_order": "antiferromagnetic"}, "notes_on_the_results": {"notes": ["In the calculated order, spins are parallel out to 10.12 Å, and opposed in all of the Ba1–Ba1 pairs at 10.34 Å and in all at 11.12 Å. An element's sites are numbered as they come in the structure. The real crystal's pattern can be another.", "It isn't an altermagnet, since a translation takes one spin's atoms to the other's, which makes the two spins' bands the same at every k-point. None of the orders that were searched is one.", "The remaining notes are on the crystal's structure and ground state.", "DFT often gives a metal weak moments that the real one lacks, so this one's may not be real.", "Against the structure on which the magnetic orders were first compared, the lowest one's relaxation strains the crystal by up to 2.8% and shifts atoms by up to 0.07 Å."]}}